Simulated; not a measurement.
{"formula": "HfRhPt6", "space_group": "P4/mmm", "property": "Bader charges", "method": {"name": "r²SCAN, with Bader's analysis of the density", "program": "our DFT code", "known_error": "In our tests on over 100 crystals, our DFT code's and VASP's mean charges of an element differed by 0.01 e in the median, and by about 0.3 e at most, in perchlorates, where our DFT code's match a calculation with all the electrons."}, "notes": ["A Bader charge is not an oxidation state: in a salt it's usually smaller, and in an alloy it also counts how the atoms share the space.", "Our own script averages the atoms' charges, and gives any maximum of the density on a bond between two like atoms of a non-metal or metalloid to those atoms.", "Electrons between the atoms, as in an electride, count as an atom's unless the density has a maximum there.", "The values leave out spin–orbit coupling.", "The remaining notes are on the crystal's structure and ground state.", "The magnetic orders were compared without spin–orbit coupling, which is strong on Rh, and can change which is lowest.", "r²SCAN can give a metal moments that are too large, or that the real one lacks, and can choose the wrong order."], "values": {"mean_charges_e": {"Hf": 2.0, "Rh": 0.27, "Pt": -0.38}, "mean_basin_volumes_Å3": {"Hf": 11.2, "Rh": 13.8, "Pt": 16.6}}, "structure": {"cell": {"a": 5.597, "c": 3.979}, "sites": [["Hf", "1a", 0, 0, 0], ["Rh", "1c", 0.5, 0.5, 0], ["Pt", "2f", 0, 0.5, 0], ["Pt", "4k", 0.2519, 0.2519, 0.5]], "relaxed_in": "r²SCAN", "starting_structure": "a calculated one from the Alexandria database"}, "ground_state": {"method": "r²SCAN", "program": "our DFT code", "energy_above_hull_meV_per_atom": 59, "magnetic_order": "ferromagnetic"}, "run_times": {"this_property": ["Our DFT code, r²SCAN single point with Bader charges (8 atoms, 700 k-points, spin-polarised): 1.8 min on 4 vCPUs (Intel Xeon)."]}}